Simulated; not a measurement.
{"series": "On chlorides, heavier halides and chlorinated surfaces, a metal atom takes 2 OH in exchange for the surface's halide", "what_changes": "the surface", "about": "These values are gathered from the members' own records, and the series may have further members that aren't given here. A pair of members is compared in the methods that have both. The methods disagree on it if two put it in opposite orders, each by more than any stated margin, and it's otherwise too close to tell if one is within that margin. Signs are counted likewise. A percentage is null where the mean size is within the margin. Agreement between methods doesn't show that they're right.", "quantities": [{"quantity": "the energy to take up the last ligand from its acid, in eV", "methods_and_checks": ["A model of a step in thermal atomic layer etching. Materials and reagents are varied systematically, so this pair needn't be a known or workable etch. Each value is the energy of its equation's right side less the left, so a large positive one is a very unfavourable step. What isn't in square brackets is a gas. Each gas is the one written molecule, though some would condense or form dimers, as those of Al and Ga do strongly. Plane-wave PAW DFT, with no zero-point terms. Learned potentials proposed the structures, r²SCAN+rVV10 converged them, and any other method is a single point on those. RPBE has no dispersion term, so can put a state that dispersion binds, as it does a large adsorbed molecule, far too high. This sort missed our check against the temperatures at which chlorosilanes and TiCl₄ begin to etch fluoride powders, which tests only an order. Over 17 cases, the energy of an atom's whole removal from one flat face in r²SCAN+rVV10 put 28 of 38 like pairs (74%) in the measured order, where the mark was 75% and chance gives 50%. Those cases rest on seven slabs, and no other ligand or sort of surface was tested. With two or more ligands on the atom, one search alone can miss a far lower form. "], "members": [{"member": "CoCl₂(10-14)", "note": "[Co with 1 OH] + H₂O → [Co with 2 OH] + HCl. With 1 OH, 1 OH lies under the surface, and no way there was calculated. So that state's energy isn't that of binding on top. With 2 OH, 1 OH lies under the surface, and no way there was calculated. So that state's energy isn't that of binding on top. HSE06-D3(BJ) is less sure here. Its own record lists a doubt.", "r²SCAN+rVV10": 0.49, "HSE06-D3(BJ)": 0.58, "rev-vdW-DF2": 0.5, "RPBE": 0.39, "ωB97M-V": 0.44}, {"member": "CuCl₂(001)", "note": "[Cu with 1 OH] + H₂O → [Cu with 2 OH] + HCl. With 2 OH, 1 OH lies under the surface, and no way there was calculated. So that state's energy isn't that of binding on top. RPBE and rev-vdW-DF2 are less sure here. Its own record lists a doubt.", "r²SCAN+rVV10": 0.47, "HSE06-D3(BJ)": 0.56, "rev-vdW-DF2": 0.51, "RPBE": 0.39}, {"member": "GaN(0001), with three Cl for every four top Ga atoms", "note": "[Ga with 1 OH] + H₂O → [Ga with 2 OH] + HCl. With 2 OH, 2 of the surface's own Cl have gone to new sites, and that state's energy includes this, on which the methods can differ much. With 2 OH, a ligand is mainly bonded to a neighbouring Ga atom. Its own record lists a doubt.", "r²SCAN+rVV10": 0.24, "HSE06-D3(BJ)": 0.4, "rev-vdW-DF2": 0.27, "RPBE": 0.17, "ωB97M-V": 0.28}, {"member": "LaCl₃(10-10)", "note": "[La with 1 OH] + H₂O → [La with 2 OH] + HCl. With 2 OH, 1 OH lies under the surface, and no way there was calculated. So that state's energy isn't that of binding on top.", "r²SCAN+rVV10": 0.27, "HSE06-D3(BJ)": 0.43, "rev-vdW-DF2": 0.26, "RPBE": 0.13, "ωB97M-V": 0.29}, {"member": "MgCl₂(10-14)", "note": "[Mg with 1 OH] + H₂O → [Mg with 2 OH] + HCl. With 1 OH, 1 OH lies under the surface, and no way there was calculated. So that state's energy isn't that of binding on top. With 2 OH, 1 OH lies under the surface, and no way there was calculated. So that state's energy isn't that of binding on top.", "r²SCAN+rVV10": 0.16, "HSE06-D3(BJ)": 0.28, "rev-vdW-DF2": 0.13, "RPBE": 0.07, "ωB97M-V": 0.19}, {"member": "MnCl₂(10-14)", "note": "[Mn with 1 OH] + H₂O → [Mn with 2 OH] + HCl. With 1 OH, 1 OH lies under the surface, and no way there was calculated. So that state's energy isn't that of binding on top. With 2 OH, 1 OH lies under the surface, and no way there was calculated. So that state's energy isn't that of binding on top.", "r²SCAN+rVV10": 0.49, "HSE06-D3(BJ)": 0.61, "rev-vdW-DF2": 0.48, "RPBE": 0.4, "ωB97M-V": 0.5}, {"member": "NiCl₂(10-14)", "note": "[Ni with 1 OH] + H₂O → [Ni with 2 OH] + HCl. With 1 OH, 1 OH lies under the surface, and no way there was calculated. So that state's energy isn't that of binding on top. With 2 OH, a form with a ligand on a neighbouring atom may lie lower. With 2 OH, 1 OH lies under the surface, and no way there was calculated. So that state's energy isn't that of binding on top. HSE06-D3(BJ) is less sure here.", "r²SCAN+rVV10": 0.39, "HSE06-D3(BJ)": 0.48, "rev-vdW-DF2": 0.5, "RPBE": 0.38, "ωB97M-V": 0.35}, {"member": "chlorinated monoclinic HfO₂(-111), with 9.2 Cl per nm²", "note": "[Hf with 1 OH] + H₂O → [Hf with 2 OH] + HCl. It starts from a rebuilt surface, 0.76 eV below the prepared one in r²SCAN+rVV10, in which the Hf atom has already come out onto the surface, 3.2 Å from its site, and has 5 Cl and 1 O as neighbours. Some O and Cl have also changed sites. With 1 OH, 2 of the surface's own O have changed site. That state's energy includes this, on which the methods can differ much. With 1 OH, the Hf atom has sunk back towards the slab, which undoes part of the rebuilding. With 2 OH, 1 OH lies under the surface, and no way there was calculated. So that state's energy isn't that of binding on top. With 2 OH, 1 of the surface's own O has changed site. That state's energy includes this, on which the methods can differ much. With 2 OH, the Hf atom has sunk back towards the slab, which undoes part of the rebuilding. By a learned potential, the surface with 1 OH on its Hf atom and 1 Cl fewer is metastable by about 0.6 eV. Its own record lists a doubt.", "r²SCAN+rVV10": -0.3, "HSE06-D3(BJ)": -0.1, "rev-vdW-DF2": -0.28, "ωB97M-V": -0.22}, {"member": "α-PdCl₂(110)", "note": "[Pd with 1 OH] + H₂O → [Pd with 2 OH] + HCl.", "r²SCAN+rVV10": 0.76, "HSE06-D3(BJ)": 0.93, "rev-vdW-DF2": 0.74, "RPBE": 0.67}, {"member": "δ-ZnCl₂(100)", "note": "[Zn with 1 OH] + H₂O → [Zn with 2 OH] + HCl. With 1 OH, 1 OH lies under the surface, and no way there was calculated. So that state's energy isn't that of binding on top. With 2 OH, 1 OH lies under the surface, and no way there was calculated. So that state's energy isn't that of binding on top.", "r²SCAN+rVV10": 0.46, "HSE06-D3(BJ)": 0.55, "rev-vdW-DF2": 0.45, "RPBE": 0.38, "ωB97M-V": 0.48}]}, {"quantity": "the energy for the atom to leave with its ligands, in eV", "methods_and_checks": ["A model of a step in thermal atomic layer etching. Materials and reagents are varied systematically, so this pair needn't be a known or workable etch. Each value is the energy of its equation's right side less the left, so a large positive one is a very unfavourable step. What isn't in square brackets is a gas. Each gas is the one written molecule, though some would condense or form dimers, as those of Al and Ga do strongly. Plane-wave PAW DFT, with no zero-point terms. Learned potentials proposed the structures, r²SCAN+rVV10 converged them, and any other method is a single point on those. RPBE has no dispersion term, so can put a state that dispersion binds, as it does a large adsorbed molecule, far too high. This sort missed our check against the temperatures at which chlorosilanes and TiCl₄ begin to etch fluoride powders, which tests only an order. Over 17 cases, the energy of an atom's whole removal from one flat face in r²SCAN+rVV10 put 28 of 38 like pairs (74%) in the measured order, where the mark was 75% and chance gives 50%. Those cases rest on seven slabs, and no other ligand or sort of surface was tested. With two or more ligands on the atom, one search alone can miss a far lower form. "], "members": [{"member": "CoCl₂(10-14)", "note": "[Co with 2 OH] → [vacancy] + Co(OH)₂. With 2 OH, 1 OH lies under the surface, and no way there was calculated. So that state's energy isn't that of binding on top. HSE06-D3(BJ) is less sure here. Its own record lists a doubt.", "r²SCAN+rVV10": 3.67, "HSE06-D3(BJ)": 3.8, "rev-vdW-DF2": 2.71, "RPBE": 1.67, "ωB97M-V": 4.08}, {"member": "CuCl₂(001)", "note": "[Cu with 2 OH] → [vacancy] + Cu(OH)₂. With 2 OH, 1 OH lies under the surface, and no way there was calculated. So that state's energy isn't that of binding on top. HSE06-D3(BJ), RPBE and rev-vdW-DF2 are less sure here. Its own record lists a doubt.", "r²SCAN+rVV10": 4.18, "HSE06-D3(BJ)": 4.28, "rev-vdW-DF2": 3.24, "RPBE": 2.03}, {"member": "LaCl₃(10-10)", "note": "[La with 2 OH] → [vacancy] + LaCl(OH)₂. With 2 OH, 1 OH lies under the surface, and no way there was calculated. So that state's energy isn't that of binding on top.", "r²SCAN+rVV10": 5.53, "HSE06-D3(BJ)": 5.46, "rev-vdW-DF2": 4.96, "RPBE": 2.98, "ωB97M-V": 5.91}, {"member": "MgCl₂(10-14)", "note": "[Mg with 2 OH] → [vacancy] + Mg(OH)₂. With 2 OH, 1 OH lies under the surface, and no way there was calculated. So that state's energy isn't that of binding on top.", "r²SCAN+rVV10": 4.99, "HSE06-D3(BJ)": 4.92, "rev-vdW-DF2": 4.58, "RPBE": 3.68, "ωB97M-V": 4.9}, {"member": "MnCl₂(10-14)", "note": "[Mn with 2 OH] → [vacancy] + Mn(OH)₂. With 2 OH, 1 OH lies under the surface, and no way there was calculated. So that state's energy isn't that of binding on top.", "r²SCAN+rVV10": 3.77, "HSE06-D3(BJ)": 3.86, "rev-vdW-DF2": 3.07, "RPBE": 2.03, "ωB97M-V": 4.11}, {"member": "NiCl₂(10-14)", "note": "[Ni with 2 OH] → [vacancy] + Ni(OH)₂. With 2 OH, a form with a ligand on a neighbouring atom may lie lower. With 2 OH, 1 OH lies under the surface, and no way there was calculated. So that state's energy isn't that of binding on top. HSE06-D3(BJ) is less sure here.", "r²SCAN+rVV10": 4.4, "HSE06-D3(BJ)": 4.18, "rev-vdW-DF2": 3.28, "RPBE": 2.2, "ωB97M-V": 4.57}, {"member": "chlorinated monoclinic HfO₂(-111), with 9.2 Cl per nm²", "note": "[Hf with 2 OH] → [vacancy] + HfCl₂(OH)₂. It starts from a rebuilt surface, 0.76 eV below the prepared one in r²SCAN+rVV10, in which the Hf atom has already come out onto the surface, 3.2 Å from its site, and has 5 Cl and 1 O as neighbours. Some O and Cl have also changed sites. With 2 OH, 1 OH lies under the surface, and no way there was calculated. So that state's energy isn't that of binding on top. With 2 OH, 1 of the surface's own O has changed site. That state's energy includes this, on which the methods can differ much. With 2 OH, the Hf atom has sunk back towards the slab, which undoes part of the rebuilding. Around the vacancy, 1 of the surface's own O has changed site. That state's energy includes this, on which the methods can differ much. By a learned potential, the surface with 2 OH on its Hf atom and 2 Cl fewer is metastable by about 0.2 eV. Its own record lists a doubt.", "r²SCAN+rVV10": 3.45, "HSE06-D3(BJ)": 3.52, "rev-vdW-DF2": 2.63, "ωB97M-V": 3.57}, {"member": "α-PdCl₂(110)", "note": "[Pd with 2 OH] → [vacancy] + Pd(OH)₂. The Pd ion's spin changes, on which methods differ much. In r²SCAN+rVV10 the vacancy can heal by 1.3 eV.", "r²SCAN+rVV10": 5.45, "HSE06-D3(BJ)": 5.52, "rev-vdW-DF2": 4.75, "RPBE": 2.62}, {"member": "δ-ZnCl₂(100)", "note": "[Zn with 2 OH] → [vacancy] + Zn(OH)₂. With 2 OH, 1 OH lies under the surface, and no way there was calculated. So that state's energy isn't that of binding on top. In r²SCAN+rVV10 the vacancy can heal by 0.8 eV.", "r²SCAN+rVV10": 3.67, "HSE06-D3(BJ)": 3.63, "rev-vdW-DF2": 3.15, "RPBE": 2.29, "ωB97M-V": 3.62}]}, {"quantity": "the energy of the whole removal from this site, in eV", "methods_and_checks": ["A model of a step in thermal atomic layer etching. Materials and reagents are varied systematically, so this pair needn't be a known or workable etch. Each value is the energy of its equation's right side less the left, so a large positive one is a very unfavourable step. What isn't in square brackets is a gas. Each gas is the one written molecule, though some would condense or form dimers, as those of Al and Ga do strongly. Plane-wave PAW DFT, with no zero-point terms. Learned potentials proposed the structures, r²SCAN+rVV10 converged them, and any other method is a single point on those. RPBE has no dispersion term, so can put a state that dispersion binds, as it does a large adsorbed molecule, far too high. This sort missed our check against the temperatures at which chlorosilanes and TiCl₄ begin to etch fluoride powders, which tests only an order. Over 17 cases, the energy of an atom's whole removal from one flat face in r²SCAN+rVV10 put 28 of 38 like pairs (74%) in the measured order, where the mark was 75% and chance gives 50%. Those cases rest on seven slabs, and no other ligand or sort of surface was tested. With two or more ligands on the atom, one search alone can miss a far lower form. "], "members": [{"member": "CoCl₂(10-14)", "note": "[surface] + 2 H₂O → [vacancy] + Co(OH)₂ + 2 HCl. HSE06-D3(BJ) is less sure here. Its own record lists a doubt.", "r²SCAN+rVV10": 4.5, "HSE06-D3(BJ)": 4.83, "rev-vdW-DF2": 3.63, "RPBE": 2.46, "ωB97M-V": 4.84}, {"member": "CuCl₂(001)", "note": "[surface] + 2 H₂O → [vacancy] + Cu(OH)₂ + 2 HCl. HSE06-D3(BJ), RPBE and rev-vdW-DF2 are less sure here. Its own record lists a doubt.", "r²SCAN+rVV10": 5.12, "HSE06-D3(BJ)": 5.41, "rev-vdW-DF2": 4.24, "RPBE": 2.75}, {"member": "LaCl₃(10-10)", "note": "[surface] + 2 H₂O → [vacancy] + LaCl(OH)₂ + 2 HCl.", "r²SCAN+rVV10": 6.15, "HSE06-D3(BJ)": 6.38, "rev-vdW-DF2": 5.56, "RPBE": 3.34, "ωB97M-V": 6.57}, {"member": "MgCl₂(10-14)", "note": "[surface] + 2 H₂O → [vacancy] + Mg(OH)₂ + 2 HCl.", "r²SCAN+rVV10": 5.15, "HSE06-D3(BJ)": 5.33, "rev-vdW-DF2": 4.7, "RPBE": 3.74, "ωB97M-V": 5.13}, {"member": "MnCl₂(10-14)", "note": "[surface] + 2 H₂O → [vacancy] + Mn(OH)₂ + 2 HCl.", "r²SCAN+rVV10": 4.6, "HSE06-D3(BJ)": 4.93, "rev-vdW-DF2": 3.9, "RPBE": 2.77, "ωB97M-V": 4.96}, {"member": "NiCl₂(10-14)", "note": "[surface] + 2 H₂O → [vacancy] + Ni(OH)₂ + 2 HCl.", "r²SCAN+rVV10": 5.1, "HSE06-D3(BJ)": 5.07, "rev-vdW-DF2": 4.23, "RPBE": 2.94, "ωB97M-V": 5.18}, {"member": "chlorinated monoclinic HfO₂(-111), with 9.2 Cl per nm²", "note": "[surface] + 2 H₂O → [vacancy] + HfCl₂(OH)₂ + 2 HCl. It starts from a rebuilt surface, 0.76 eV below the prepared one in r²SCAN+rVV10, in which the Hf atom has already come out onto the surface, 3.2 Å from its site, and has 5 Cl and 1 O as neighbours. Some O and Cl have also changed sites. Around the vacancy, 1 of the surface's own O has changed site. That state's energy includes this, on which the methods can differ much. Its own record lists a doubt.", "r²SCAN+rVV10": 2.83, "HSE06-D3(BJ)": 3.15, "rev-vdW-DF2": 2.35, "ωB97M-V": 2.98}, {"member": "α-PdCl₂(110)", "note": "[surface] + 2 H₂O → [vacancy] + Pd(OH)₂ + 2 HCl. The Pd ion's spin changes, on which methods differ much. In r²SCAN+rVV10 the vacancy can heal by 1.3 eV.", "r²SCAN+rVV10": 7.01, "HSE06-D3(BJ)": 7.39, "rev-vdW-DF2": 6.27, "RPBE": 3.97}, {"member": "δ-ZnCl₂(100)", "note": "[surface] + 2 H₂O → [vacancy] + Zn(OH)₂ + 2 HCl. In r²SCAN+rVV10 the vacancy can heal by 0.8 eV.", "r²SCAN+rVV10": 4.52, "HSE06-D3(BJ)": 4.68, "rev-vdW-DF2": 4.0, "RPBE": 3.02, "ωB97M-V": 4.51}]}, {"quantity": "the energy of the whole removal from the bulk crystal, in eV", "methods_and_checks": ["A model of a step in thermal atomic layer etching. Materials and reagents are varied systematically, so this pair needn't be a known or workable etch. Each value is the energy of its equation's right side less the left, so a large positive one is a very unfavourable step. What isn't in square brackets is a gas. Each gas is the one written molecule, though some would condense or form dimers, as those of Al and Ga do strongly. Plane-wave PAW DFT, with no zero-point terms. Learned potentials proposed the structures, r²SCAN+rVV10 converged them, and any other method is a single point on those. RPBE has no dispersion term, so can put a state that dispersion binds, as it does a large adsorbed molecule, far too high. This sort missed our check against the temperatures at which chlorosilanes and TiCl₄ begin to etch fluoride powders, which tests only an order. Over 17 cases, the energy of an atom's whole removal from one flat face in r²SCAN+rVV10 put 28 of 38 like pairs (74%) in the measured order, where the mark was 75% and chance gives 50%. Those cases rest on seven slabs, and no other ligand or sort of surface was tested. With two or more ligands on the atom, one search alone can miss a far lower form. "], "members": [{"member": "CoCl₂(10-14)", "note": "[Co's share of the crystal] + 2 H₂O → Co(OH)₂ + 2 HCl. It doesn't depend on the face. Its own record lists a doubt.", "r²SCAN+rVV10": 3.96, "HSE06-D3(BJ)": 4.15, "rev-vdW-DF2": 3.4, "RPBE": 2.35, "ωB97M-V": 4.11}, {"member": "CuCl₂(001)", "note": "[Cu's share of the crystal] + 2 H₂O → Cu(OH)₂ + 2 HCl. It doesn't depend on the face. Its own record lists a doubt.", "r²SCAN+rVV10": 3.57, "HSE06-D3(BJ)": 3.81, "rev-vdW-DF2": 3.01, "RPBE": 2.02}, {"member": "LaCl₃(10-10)", "note": "[La's share of the crystal] + 2 H₂O → LaCl(OH)₂ + 2 HCl. It doesn't depend on the face.", "r²SCAN+rVV10": 4.72, "HSE06-D3(BJ)": 4.93, "rev-vdW-DF2": 4.23, "RPBE": 2.63, "ωB97M-V": 4.93}, {"member": "MgCl₂(10-14)", "note": "[Mg's share of the crystal] + 2 H₂O → Mg(OH)₂ + 2 HCl. It doesn't depend on the face.", "r²SCAN+rVV10": 4.48, "HSE06-D3(BJ)": 4.64, "rev-vdW-DF2": 4.05, "RPBE": 3.28, "ωB97M-V": 4.44}, {"member": "MnCl₂(10-14)", "note": "[Mn's share of the crystal] + 2 H₂O → Mn(OH)₂ + 2 HCl. It doesn't depend on the face.", "r²SCAN+rVV10": 4.08, "HSE06-D3(BJ)": 4.33, "rev-vdW-DF2": 3.49, "RPBE": 2.56, "ωB97M-V": 4.34}, {"member": "NiCl₂(10-14)", "note": "[Ni's share of the crystal] + 2 H₂O → Ni(OH)₂ + 2 HCl. It doesn't depend on the face.", "r²SCAN+rVV10": 4.29, "HSE06-D3(BJ)": 4.33, "rev-vdW-DF2": 3.51, "RPBE": 2.44, "ωB97M-V": 4.33}, {"member": "α-PdCl₂(110)", "note": "[Pd's share of the crystal] + 2 H₂O → Pd(OH)₂ + 2 HCl. The Pd ion's spin changes, on which methods differ much. It doesn't depend on the face.", "r²SCAN+rVV10": 4.71, "HSE06-D3(BJ)": 4.85, "rev-vdW-DF2": 4.34, "RPBE": 3.07}, {"member": "δ-ZnCl₂(100)", "note": "[Zn's share of the crystal] + 2 H₂O → Zn(OH)₂ + 2 HCl. It doesn't depend on the face.", "r²SCAN+rVV10": 3.55, "HSE06-D3(BJ)": 3.67, "rev-vdW-DF2": 3.08, "RPBE": 2.29, "ωB97M-V": 3.55}], "agreement": {"margin": 0.03, "all methods but RPBE": {"on_each_member's_sign": {"agree": 8, "disagree": 0}, "on_each_pair's_order": {"agree": 25, "disagree": 2, "too_close_to_tell": 1}}, "all methods": {"on_each_member's_sign": {"agree": 8, "disagree": 0}, "on_each_pair's_order": {"agree": 23, "disagree": 5}}, "HSE06-D3(BJ) against r²SCAN+rVV10": {"on_each_member's_sign": {"agree": 8, "disagree": 0}, "on_each_pair's_order": {"agree": 25, "disagree": 0, "too_close_to_tell": 3}, "mean_difference": 0.169, "mean_absolute_difference_as_percent_of_the_mean_size": 4.0, "mean_absolute_difference_in_changes_between_members_as_percent_of_their_mean_size": 14.8}, "rev-vdW-DF2 against r²SCAN+rVV10": {"on_each_member's_sign": {"agree": 8, "disagree": 0}, "on_each_pair's_order": {"agree": 25, "disagree": 0, "too_close_to_tell": 3}, "mean_difference": -0.531, "mean_absolute_difference_as_percent_of_the_mean_size": 12.7, "mean_absolute_difference_in_changes_between_members_as_percent_of_their_mean_size": 25.6}, "ωB97M-V against r²SCAN+rVV10": {"on_each_member's_sign": {"agree": 6, "disagree": 0}, "on_each_pair's_order": {"agree": 14, "disagree": 0, "too_close_to_tell": 1}, "mean_difference": 0.103, "mean_absolute_difference_as_percent_of_the_mean_size": 2.8, "mean_absolute_difference_in_changes_between_members_as_percent_of_their_mean_size": 29.4}, "RPBE against r²SCAN+rVV10": {"on_each_member's_sign": {"agree": 8, "disagree": 0}, "on_each_pair's_order": {"agree": 23, "disagree": 3, "too_close_to_tell": 2}, "mean_difference": -1.59, "mean_absolute_difference_as_percent_of_the_mean_size": 38.1, "mean_absolute_difference_in_changes_between_members_as_percent_of_their_mean_size": 61.3}}}]}